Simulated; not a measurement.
{"film": "amorphous In–Ga oxide (In:Ga = 2:1)", "defect": "one H in an oxygen vacancy", "series": "Single H atoms in oxygen vacancies in amorphous In–Ga oxide (In:Ga = 2:1), from site to site", "method": "Plane-wave PAW DFT in our DFT code, at the one k-point (¼, ¼, ¼) and at the film's own fixed lattice. r²SCAN found the structures, with the middle of a smooth cutoff at 330 eV in the searches and then at 540 eV. HSE06, DD-PBE0 and HISS are single points at those structures, at 510 eV. DD-PBE0 has 1/ε∞ = 0.259 of exact exchange, by the film's calculated ε∞, and HISS is a double range-separated hybrid. An even number of electrons was relaxed without spin, and then tested for a lower magnetic state in r²SCAN, but in the hybrids only at saddles with a narrow gap. \"HSE06, relaxed\" is no single point, but has each structure converged again in HSE06. At each charge DFT relaxed starting structures about the site, and for a full shell that stayed there a learned potential proposed more. The lowest form at the site was taken, which needn't be the lowest in the cell. Where hops were searched, it then settled, step by step, into any lower minimum that it reaches with its electrons kept, either over less than 0.2 eV or, if that minimum is no hop away, by a way no higher than its lowest hop. Values are for the settled form unless they say otherwise. Only forms with the H on metal were searched, and a hydroxyl beside trapped electrons may lie lower. Further electrons count as the defect's if a metal within 4.2 Å of the H has a good share of them, so their trap may be a new bond beside it. Some starts at −1 moved metals or an O by 1 to 3 Å to make room for one, and how fast such a form arises is unknown. The learned potential followed up only the first round of those starts, and only where that gave a new or lower form. A formation energy has the Fermi level at the conduction edge, counts O from ½O₂ and H from ½H₂ at rest, and has Kumagai and Oba's correction for a charge's images. A level (q/q′) is the Fermi level at which those charges tie. Levels are counted from the same method's conduction edge in the perfect cell, with its atoms at rest, so a negative one is in the gap and a positive one in the band. That edge is at Γ, from a 2×2×2 mesh. Electrons that spread over more than a quarter of the atoms are the band's, and give no value. Atoms' shares and charges, lengths and harmonic wavenumbers are r²SCAN's. A free energy adds the ideal gas and three modes for each atom that comes or goes, and no other change in the film's vibrations or edges. To see whether the glass itself had relaxed, each full shell's form was undone, with any missing O put back in the best of up to 25 holes. A form one hop away wasn't, and may include such a gain. It's the end of one of the lowest few hops, and others may end lower. In, Ga and Zn count as bonded to O within 2.65, 2.35 and 2.5 Å, and to H within 2.45, 2.2 and 2.25. A bond to O is broken or made if it passes that by 0.15 Å on both sides. Coordinates are in Å from the O, the vacant site, the H or the middle of two H.", "film's_making": "The film is modelled by 8 cubic, periodic and stoichiometric cells of 180 atoms, with no surface and no hydrogen of their own. A learned potential cooled each from a melt, at 10 K/ps from 1,900 to 700 K, at no pressure. r²SCAN relaxed the cells to zero pressure, though a cube keeps a shear stress of about 1 GPa, and aged them: it put a vacancy (neutral, and +2) or a proton at each O, or a hydride beside each metal atom, relaxed, undid that and relaxed again, and kept any form that was over 0.04 eV lower with no O–O or metal–metal bond. A wider search can still find lower ones. A sputtered or ALD film isn't made so, and its structure may differ.", "known_errors": "At 34 sites r²SCAN's search was repeated with twice the effort and another seed. Of their 60 forms, 49 kept their energy within 0.05 eV. Seven came out lower, by up to 0.4 eV (about 30% of r²SCAN's gap), and four higher, by up to 0.75. Forms in five compositions were relaxed again in cells eight times as large, in r²SCAN at the lower cutoff and with no new search. Some bare vacancies then gave their electrons to the band, and fell by 0.4 to 1.5 eV (30% of r²SCAN's gap or more), so the small cell can hold forms that a film wouldn't. They were all three neutral ones whose filled level lay within 0.3 eV of the conduction edge, three of 13 from there to 0.7, and seven of nine at +1 within 0.6, but none of 13 deeper forms. With electrons kept at the defect, 39 levels moved by 0.05 eV (root mean square; 4% of that gap), and 81 formation energies by 0.06, but 20 others, in which more than five atoms move over 0.5 Å, by 0.18 (15%). At the same structures, 16 r²SCAN levels differed in VASP by 0.04 eV, and 40 formation energies by 0.07 (root mean squares; 3 and 5% of the gap). From each method's conduction edge, 29 levels lay on average 0.57 eV higher in r²SCAN than in the RPA with G₀W₀'s edge, and 0.40 higher in HSE06 (19 and 14% of G₀W₀'s gap). DD-PBE0's and HISS's differed from the RPA's by 2 and 5% of it (root mean squares), though their gaps are 17% wider. Those tests were made before starts that rearrange the film were added at −1. With about twice the starts, that form's energy then stayed within 0.05 eV at 11 of 16 sites, fell at two, by up to 0.7 eV (about half of r²SCAN's gap), and rose at three, by up to 0.5. In cells eight times as large, 20 forms with two electrons trapped beside one H were relaxed again too. Five of the nine whose filled level lay over r²SCAN's conduction edge or within 0.3 eV of it gave them to the band, but none of 11 deeper ones. With their electrons kept, their levels moved by 0.05 eV (root mean square; 3% of r²SCAN's gap). ", "lab_check": "We found no measured thermodynamic level or formation energy of this defect in an amorphous film, so those and their trends with composition are unchecked. In crystalline ZnO, r²SCAN makes H on an O site a shallow donor, as is observed. Five of hydrogen's harmonic wavenumbers in crystalline ZnO and In₂O₃ were 5.3% from measured ones in r²SCAN (root mean square, with the stretches' anharmonicity taken out), which just misses our bar of 5%. This defect's two were 8% low and 5% high. HSE06's gap of amorphous InGaZnO₄ is 21% under measured ones, and DD-PBE0's and HISS's are 8 to 9% over.", "cell": {"atoms": "In48 Ga24 O108", "side_Å": 13.19, "film's_density_g/cm³": 6.44}, "site": "cell 3, site 146 (In4), an O that was chosen at random, apart from its cell's others", "that_O_in_the_perfect_film": {"its_metals_(and_how_many_O_each_has)": "In at 2.13 Å (6 O), In at 2.17 Å (6 O), In at 2.19 Å (6 O), In at 2.27 Å (6 O)", "Bader_charge_e": -1.27, "electron's_potential_energy_over_the_mean_at_O_eV": 0.05, "atoms_within_3.5_Å_xyz": "O 0.00 0.00 0.00; In -1.42 1.58 0.13; In -1.17 -1.44 -1.11; In 0.75 -0.42 2.01; In 1.78 -0.29 -1.38; O -1.89 0.47 -1.93; O 2.60 -0.73 0.59; O 1.43 1.59 1.84; O -2.00 -1.93 0.81; O 0.30 -1.09 -2.73; O 2.34 1.72 -1.02; O -2.43 0.57 1.99; O -0.03 -3.16 -0.64; O 0.35 -2.46 2.17; O -0.52 3.26 -1.09"}, "cell's_gap_eV": {"r²SCAN": 1.37, "HSE06": 2.39, "DD-PBE0": 3.17, "HISS": 3.37, "HSE06, relaxed": 2.44}, "calculated_static_permittivity_in_the_correction": 14.8, "charges": [{"charge": "+1", "starting_structures": "27", "hydrogen_is": "H on metal", "hydrogen": [{"nearest_O_Å": 2.609, "its_metals": "In at 1.90 Å (5 O), In at 2.29 Å (5 O), In at 2.33 Å (5 O)", "Bader_charge_e": -0.48}], "from_the_chosen_site_Å": 0.33, "film's_change": {"furthest_move": "O by 0.32 Å", "bonds_made": "1 In–O and 1 Ga–O"}, "atoms_within_3.5_Å_xyz": "H 0.00 0.00 0.00; In -1.25 1.43 0.02; In -0.95 -1.62 -1.29; In 0.98 -0.65 2.01; O 1.56 1.31 1.63; O -1.63 0.29 -2.03; O -1.68 -1.99 0.68; In 2.23 -0.46 -1.77; O 2.74 -0.91 0.27; O -2.25 0.43 1.85; O 0.55 -1.20 -2.83; O 2.49 1.55 -1.22; O -0.32 3.09 -1.25; O -0.62 2.97 1.49; O 0.63 -2.66 2.00; O 0.19 -3.30 -0.81", "H's_wavenumbers_cm⁻¹": [1156, 855, 645], "formation_energy_eV": {"r²SCAN": 3.1, "HSE06": 3.06, "DD-PBE0": 3.42, "HISS": 3.77, "HSE06, relaxed": 3.1}, "of_which_the_images'_correction_in_r²SCAN_eV": 0.09, "a_lower_form_one_hop_away": {"hop": "from H on metal to a hydroxyl", "barrier_in_r²SCAN_eV": 1.02, "formation_energy_eV": {"r²SCAN": 2.94, "HSE06": 2.79, "DD-PBE0": 3.16, "HISS": 3.58, "HSE06, relaxed": 2.83}}, "to_add_for_a_free_energy_eV": {"for its O, against 0.2 bar of O₂": {"100 °C": -0.39}, "for its H, against 0.05 bar of H₂": {"100 °C": 0.28, "250 °C": 0.4}, "note": "Those two gases can't be in equilibrium together. In H₂, water sets a far lower potential for O, which wasn't calculated."}}, {"charge": "0", "starting_structures": "3, of which 1 gave electrons to the conduction band", "hydrogen_is": "H on metal", "hydrogen": [{"nearest_O_Å": 2.634, "its_metals": "In at 1.97 Å (5 O), In at 2.05 Å (5 O), In at 2.33 Å (5 O)", "Bader_charge_e": -0.5}], "trapped_electrons": {"of_the_highest_filled_level": "In with 3 O has 30% (and gains 0.56 e)"}, "from_the_chosen_site_Å": 0.44, "film's_change": {"furthest_move": "O by 2.39 Å", "move_over_0.5_Å": "5 O and 1 In", "bonds_broken": "4 In–O and 2 Ga–O", "bonds_made": "2 In–O and 1 Ga–O"}, "trapped_electrons'_Kohn–Sham_level_eV": {"r²SCAN": -0.28, "HSE06": -0.78, "DD-PBE0": -1.5, "HISS": -1.36, "HSE06, relaxed": -0.81}, "formation_energy_eV": {"r²SCAN": 6.55, "HSE06": 6.39, "DD-PBE0": 6.43, "HISS": 6.92, "HSE06, relaxed": 6.36}}, {"charge": "−1", "starting_structures": "94, of which 83 gave electrons to the conduction band and 1 trapped their charge elsewhere in the film", "hydrogen_is": "H on metal", "hydrogen": [{"nearest_O_Å": 2.64, "its_metals": "In at 1.98 Å (5 O), In at 2.02 Å (5 O), In at 2.33 Å (5 O)", "Bader_charge_e": -0.5}], "trapped_electrons": {"of_the_highest_filled_level": "In with 3 O has 25% (and gains 0.86 e), In with 5 O has 7% (and gains 0.20 e)", "closest_of_those_metals": "In–In at 2.99 Å, against 3.26 in the perfect film"}, "from_the_chosen_site_Å": 0.46, "film's_change": {"furthest_move": "O by 2.48 Å", "move_over_0.5_Å": "4 O and 1 In", "bonds_broken": "5 In–O and 2 Ga–O", "bonds_made": "2 In–O and 1 Ga–O"}, "atoms_within_3.5_Å_xyz": "H 0.00 0.00 0.00; In -1.23 1.55 -0.05; In 0.98 -0.41 1.72; In -0.91 -1.43 -1.60; O -1.84 -1.86 0.35; O -1.56 0.57 -2.09; O 1.62 1.59 1.46; O 2.70 -0.76 0.14; O -2.28 0.57 1.65; In 2.28 -0.39 -1.96; O 0.46 -2.44 1.81; O 0.04 2.91 -1.14; O 0.15 -3.12 -0.99; O 0.70 -1.18 -3.00; O 2.59 1.62 -1.41; O 0.14 0.71 3.41", "H's_wavenumbers_cm⁻¹": [1179, 874, 708], "trapped_electrons'_Kohn–Sham_level_eV": {"r²SCAN": -0.17, "HSE06": -0.65, "DD-PBE0": -1.35, "HISS": -1.12, "HSE06, relaxed": -0.78}, "formation_energy_eV": {"r²SCAN": 6.68, "HSE06": 6.27, "DD-PBE0": 5.98, "HISS": 6.47, "HSE06, relaxed": 6.22}, "of_which_the_images'_correction_in_r²SCAN_eV": 0.03, "to_add_for_a_free_energy_eV": {"for its O, against 0.2 bar of O₂": {"100 °C": -0.39}, "for its H, against 0.05 bar of H₂": {"100 °C": 0.29}, "note": "Those two gases can't be in equilibrium together. In H₂, water sets a far lower potential for O, which wasn't calculated."}}], "level_(+1/−1)_from_the_conduction_edge_eV": {"r²SCAN": 1.79, "HSE06": 1.6, "DD-PBE0": 1.28, "HISS": 1.35, "HSE06, relaxed": 1.56}, "that_level_with_the_lower_forms_one_hop_away_eV": {"r²SCAN": 1.87, "HSE06": 1.74, "DD-PBE0": 1.41, "HISS": 1.44, "HSE06, relaxed": 1.69}, "stable_charge_at_the_conduction_edge,_before_any_hop": {"r²SCAN": "+1", "HSE06": "+1", "DD-PBE0": "+1", "HISS": "+1", "HSE06, relaxed": "+1"}, "those_methods_agree_on_it": true, "formation_energy_of_this_site's_vacancy_with_no_H,_before_any_settling_elsewhere,_by_charge_eV": {"+2": {"r²SCAN": 2.84, "HSE06": 2.99, "DD-PBE0": 3.7, "HISS": 4.23, "HSE06, relaxed": 3.06}, "0": {"r²SCAN": 3.71, "HSE06": 3.41, "DD-PBE0": 3.46, "HISS": 3.91, "HSE06, relaxed": 3.41}}, "energy_of_filling_it_from_H₂,_for_each_H,_with_electrons_at_the_conduction_edge_eV": {"from charge 0 to +1": {"r²SCAN": -0.61, "HSE06": -0.35, "DD-PBE0": -0.04, "HISS": -0.14, "HSE06, relaxed": -0.32}, "from charge +2 to +1": {"r²SCAN": 0.26, "HSE06": 0.07, "DD-PBE0": -0.28, "HISS": -0.46, "HSE06, relaxed": 0.04}}, "notes": ["At charge 0, in r²SCAN, the highest filled level lies over the conduction edge or within 0.6 eV of it, so in a larger cell the band may take its electrons.", "At charge −1, in r²SCAN, the highest filled level lies over the conduction edge or within 0.3 eV of it, so in a larger cell the band may take its electrons.", "At charge −1, a start whose charge was trapped further off, and so doesn't count as this defect's, lay 0.4 eV lower in the search.", "At charge −1, the film doesn't go back once the defect is undone, but in r²SCAN stays 0.12 eV over where it began."], "note_on_the_runs": "A run of rough relaxations has up to four, with the time of all and the steps of the longest.", "run_times": ["rough r²SCAN relaxations of a search, in our DFT code, 52 runs (180 atoms): 124 to 4,957 s each on 4 vCPUs (AMD EPYC, AMD EPYC 9755, Intel Xeon).", "relaxations with a learned potential, and not DFT (180 atoms): 4 s on one shared H100.", "r²SCAN relaxation and single point, in our DFT code, 5 runs (180 atoms): 201 to 1,020 s each on 8 vCPUs (AMD EPYC, AMD EPYC 9755, Intel Xeon).", "single points in HSE06, DD-PBE0, HISS, with the search for lower states, in our DFT code, 3 runs (180 atoms): 49 to 135 s each on one H100.", "HSE06 relaxation and single point, in our DFT code, 3 runs (180 atoms): 23 to 73 s each on one H100.", "r²SCAN force constants by finite differences, in our DFT code, 3 runs (180 atoms): 203 to 426 s each on 8 vCPUs (AMD EPYC, AMD EPYC 9755).", "the molecule O₂ in each method, in our DFT code (2 atoms): 82 s on one H200.", "the molecule H₂ in each method, in our DFT code (2 atoms): 61 s on one H200.", "rough r²SCAN relaxations of a search, in our DFT code (180 atoms): 47 s on 8 vCPUs (AMD EPYC).", "single points in HSE06, DD-PBE0, HISS, with the search for lower states, in our DFT code (180 atoms): 2,782 s on 16 vCPUs (Intel Xeon).", "HSE06 relaxation and single point, in our DFT code (180 atoms): 962 s on 16 vCPUs (Intel Xeon).", "single points in r²SCAN, HSE06, DD-PBE0, HISS, with the search for lower states, in our DFT code (180 atoms): 8,134 s on 32 vCPUs (Intel Xeon).", "single points in HSE06, with the search for lower states, in our DFT code (180 atoms): 44 s on one H100."]}